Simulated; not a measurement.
{"step": "CCHCCHC* → CHCCHC* + C*", "face": "Rh(111)", "about": "Part of a network of reactions for the thermal atomic layer deposition of Rh on itself. The slab was cut from the crystal at rev-vdW-DF2's lattice (a = 3.811 Å), and is 6.6 Å thick, with its lowest 50% of atoms held. In rev-vdW-DF2's tests of this slab with Cl, CO and an adatom, a finer k-mesh than the energies' moved an energy of adsorption by up to 0.01 eV (0.6%), a wider cell (where the site was the same) by 0.04 eV (2.1%), and more held layers by 0.06 eV (3.0%), where the percentages are of those energies' mean size. The clean slab has no moment in rev-vdW-DF2, but r²SCAN+rVV10 has a magnetic state that is 3 meV an atom lower, which isn't used.", "method": "Plane-wave PAW DFT in our DFT code. rev-vdW-DF2 made the structures and vibrations, from starts that learned potentials proposed, and r²SCAN+rVV10, optB88-vdW and RPBE are single points on those structures. optB88-vdW is close kin to rev-vdW-DF2, so their agreement shows little, and RPBE has no dispersion, so it binds large fragments too weakly. A star marks what is adsorbed. Each fragment is alone in its cell on a clean face, where a film that grows is crowded and rough. Energies are electronic, with no zero-point energy unless they say so. The slab is Rh64, with its lowest 32 atoms held, in a cell of 1.01 nm² by 22.5 Å, with a dipole correction. Its k-mesh is 2×2 shifted for structures and 3×3 shifted for energies, which are extrapolated from a Gaussian smearing of 0.2 eV. Each energy had a search for lower electronic states. rev-vdW-DF2's also tested for a magnet, and the other methods have spin only where it found one. Wavenumbers are with the slab held still, so by the reduced mass the stretch of a bond to one of its atoms is too low, by up to about half where that atom is much the lighter. Reactants and products are each at their lowest found, and apart, from runs that aren't among those timed here. Atoms count as bonded within 1.22 times the sum of their covalent radii plus 0.1 Å, and hollows of different stacking aren't told apart.", "search": "The learned potential PET-MAD began 18 scans and 40 guesses with the bonds half made, and refined the lowest, which it also tried at 24 other places. Another learned potential climbed from 32 copies of the lowest tops. DFT tried 2 of the lowest paths, and a lower one may exist. Moves between sites and conformers are taken to be faster than the step. One calculator jumped between all these structures, which is the likely cause of any warning on its trajectory's energy.", "known_errors": ["Against 15 barriers of small molecules on Ru, Rh, Ir and NiAl, derived from measurements (three are those of functionals that match molecular beams, one of them RPBE), the mean absolute error was 0.41 eV (46% of the mean size) in rev-vdW-DF2, 0.50 (55%) in r²SCAN+rVV10, 0.35 (39%) in optB88-vdW and 0.16 (18%) in RPBE. On average rev-vdW-DF2 put the 7 from the gas 0.56 eV (77%) too low, the 5 splittings on the surface 0.29 eV (31%) too low and the 3 recombinations 0.28 eV (22%) too high. In rev-vdW-DF2, 29 differences between them of over 0.2 eV (0.87 on average) were 58% off, and 86% had the right sign. So rev-vdW-DF2 missed our pass mark (0.2 eV and 25%, with differences under 50% off and 85% right in sign). RPBE met it. Trends between faces are barely tested. No measured case had a halogen, a precursor or a large ligand, or was on Mo or a silicide.", "A random 162 steps were searched again on PET-MAD alone, about three times as hard and from another seed. In rev-vdW-DF2 its top was over 0.1 eV lower (about 14% of a typical barrier) in 24, and that much higher in 11. Only 10 of the lower ones were converged saddles that lead to the products, and those were at most 0.5 eV lower.", "As a test of the program alone, VASP made r²SCAN+rVV10 single points on the same structures for 1099 steps of smaller fragments without spin. Its barriers differed from our DFT code's by a mean 0.004 eV (0.6% of their mean size), and by at most 0.03."], "outcome": "The top is a saddle that was converged on DFT's forces, with a negative curvature along its mode. DFT relaxations from its two sides gave the structures before and after it. Those could stop at 0.05 eV/Å, so either may be a shelf and no true minimum.", "top_above_the_reactants_eV": {"rev-vdW-DF2": 1.15, "r²SCAN+rVV10": 1.18, "optB88-vdW": 1.19, "RPBE": 1.21, "range": "0.06 eV, 5% of their mean size (0.04 eV without RPBE)"}, "reaction_energy_eV": {"rev-vdW-DF2": -0.06, "r²SCAN+rVV10": -0.2, "optB88-vdW": 0.0, "RPBE": 0.02, "range": "0.22 eV, of values near zero (0.20 eV without RPBE)", "signs": "too near zero to tell"}, "rates": {"about": "By transition-state theory, at kT/h over the highest in free energy of the top and the two sides, with no tunnelling, diffusion or count of equivalent paths. Where two fragments meet, a constant is per site, and is to be multiplied by both coverages. The adsorbate's atoms vibrate harmonically on a rigid slab, with imaginary modes and those under 50 cm⁻¹ raised to that, which understates the entropy of what is loosely bound.", "°C": [200, 300, 400], "forward": {"rev-vdW-DF2_zero_point_change_to_the_top_eV": -0.07, "rev-vdW-DF2_prefactor_over_the_top_at_300_°C_per_s": "1.1e+13", "log10_rate_constant_per_s": {"rev-vdW-DF2": [1.5, 3.5, 5.0], "r²SCAN+rVV10": [1.1, 3.2, 4.7], "optB88-vdW": [1.0, 3.2, 4.7], "RPBE": [0.7, 2.9, 4.5], "range": [0.8, 0.6, 0.5], "range_without_RPBE": [0.5, 0.3, 0.3]}}, "backward": {"rev-vdW-DF2_zero_point_change_to_the_top_eV": -0.03, "rev-vdW-DF2_prefactor_over_the_top_at_300_°C_per_s": "6.7e+12", "log10_rate_constant_per_s": {"rev-vdW-DF2": [0.2, 2.4, 4.0], "r²SCAN+rVV10": [-1.7, 0.9, 2.7], "optB88-vdW": [0.5, 2.7, 4.2], "RPBE": [0.3, 2.6, 4.1], "range": [2.2, 1.8, 1.5], "range_without_RPBE": [2.2, 1.8, 1.5]}}}, "in_rev-vdW-DF2": {"apart": {"CCHCCHC*": "C to 3 Rh (×3); C to 1 Rh (×2)", "C*": "C to 3 Rh", "CHCCHC*": "C to 3 Rh; C to 1 Rh; C to 2 Rh (×2)"}, "along_the_path": {"before": {"eV_against_the_top_on_the_structures_mesh": -0.87, "parting_C1–C2_Å": 1.46, "bonded": "C to 3 Rh (×3); C to 1 Rh (×2)"}, "top": {"eV_against_the_top_on_the_structures_mesh": 0.0, "parting_C1–C2_Å": 2.06, "bonded": "C to 3 Rh (×2); C to 1 Rh (×2); C to 2 Rh"}, "after": {"eV_against_the_top_on_the_structures_mesh": -0.98, "parting_C1–C2_Å": 3.09, "bonded": "C to 3 Rh (×2); C to 2 Rh (×2); C to 1 Rh"}}, "at_the_top": {"bonds_to_the_slab_Å": {"C1–Rh(s)": [1.91, 1.94, 1.99], "C2–Rh(s)": [2.0], "C4–Rh(s)": [2.14, 2.15], "C5–Rh(s)": [2.19], "C7–Rh(s)": [1.95, 1.97, 2.08]}, "own_bonds_Å": {"C2–H3": 1.09, "C2–C4": 1.4, "C4–C5": 1.43, "C5–H6": 1.1, "C5–C7": 1.44}, "bader_charge_e": -0.82, "bader_charges_e": {"C1": -0.38, "C2": -0.1, "H3": 0.11, "C4": -0.19, "C5": -0.02, "H6": 0.09, "C7": -0.32}, "work_function_eV": {"clean": 5.43, "with_it": 4.97}, "d_band_centre_of_the_bonded_atoms_when_clean_eV": -1.77, "largest_move_of_a_slab_atom_Å": 0.17, "wavenumbers_cm-1": "449i 229 270 345 398 430 454 482 497 510 574 606 691 822 949 1011 1120 1236 1357 3031 3096", "structure_Å": "C1 0.00 0.00 1.19; C2 -1.82 -0.62 1.90; H3 -1.61 -1.27 2.76; C4 -2.91 0.24 1.69; C5 -3.21 1.57 2.13; H6 -2.62 2.07 2.91; C7 -4.11 2.28 1.26; Rh(s) -1.31 -0.91 -0.01; Rh(s) 1.41 -0.84 0.15; Rh(s) 0.05 1.57 0.10; Rh(s) -3.98 -0.81 0.17; Rh(s) -2.60 1.56 0.02; Rh(s) -5.43 1.50 0.06; Rh(s) -4.01 3.89 0.13"}}, "run_times": ["a search for a fragment's poses with the learned potential PET-MAD (71 atoms): 461 s on 16 vCPUs (Intel Xeon).", "a search for a step's saddles with the learned potential PET-MAD (71 atoms): 558 s on 16 vCPUs (AMD EPYC).", "rev-vdW-DF2 search for a saddle and its ends in our DFT code, with the learned potential PET-MAD choosing the steps (71 atoms): 370 s on 16 vCPUs (AMD EPYC).", "rev-vdW-DF2 relaxation of a slab in our DFT code (64 atoms): 27 s on 16 vCPUs (AMD EPYC).", "rev-vdW-DF2 single point on a slab in our DFT code, with a search for lower electronic states, 3 runs (64 to 71 atoms): 21 to 701 s each on 16 vCPUs (AMD EPYC, Intel Xeon).", "r²SCAN+rVV10 single point on a slab in our DFT code, with a search for lower electronic states, 2 runs (64 to 71 atoms): 103 to 161 s each on 16 vCPUs (AMD EPYC).", "optB88-vdW single point on a slab in our DFT code, with a search for lower electronic states, 2 runs (64 to 71 atoms): 43 to 112 s each on 16 vCPUs (AMD EPYC, Intel Xeon).", "RPBE single point on a slab in our DFT code, with a search for lower electronic states, 2 runs (64 to 71 atoms): 26 to 93 s each on 16 vCPUs (AMD EPYC, Intel Xeon).", "searches for saddles and their ends with a learned potential, and not DFT (71 atoms): 24 s on one shared H100.", "rev-vdW-DF2 force constants of an adsorbate by finite differences in our DFT code, 2 runs (71 atoms): 229 to 330 s each on 16 vCPUs (AMD EPYC)."]}